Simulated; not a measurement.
{"formula": "Na2CuHgCl6", "space_group": "P1", "property": "relaxed structure and formation energy", "method": {"name": "r²SCAN+U+rVV10 (U = 3 eV on Cu)", "program": "dft", "known_error": "On oxides, oxysalts and halides of mono- and divalent Cu in our tests, each left out of the fit of its elements' energies, it missed measured formation enthalpies by 0.02 eV per atom on average. Its competing phases and elements may have used any of our builds. Put on one zero, their energies agreed within 0.13 meV per atom in nine of ten, but about one magnetic run in fifty ended in another state."}, "notes": ["A learned potential took the relaxation's first steps, and DFT finished it. No distortion of lower symmetry was looked for, except any that an order of spins or orbitals brings, so the crystal may be unstable against one.", "The values with spin–orbit coupling rest on a further run, with no atom moved and the spins started along c. All the others leave it out.", "The hull is built from a list of measured and predicted phases of these elements, in the same method. Most of those were relaxed by a learned potential and then loosely by DFT, which in a few left the potential's cell as it was.", "The energies of the metals with a U, and of O₂, F₂ and Cl₂, each have a shift that is fitted to measured formation enthalpies.", "A label such as Na1 counts that element's sites, in the structure's order.", "The formation energy is relative to bcc Na, Cu's fitted energy, solid Hg and Cl₂'s fitted energy.", "Our list of phases has no other structure of this formula, so none was compared.", "Its gap is called direct or indirect in the zone of the magnetic cell, which is twice as large as the crystal's primitive cell and folds its bands.", "In our tests on five chlorides and bromides, the gap in r²SCAN with a U was up to 1.5 eV too narrow.", "r²SCAN+U+rVV10 can choose the wrong magnetic order, or give one to a crystal that really has none."], "caution": "Some of these results are doubtful; see the notes after them.", "structure": {"cell": {"a": 6.52, "b": 6.71, "c": 6.947, "alpha": 66.34, "beta": 63.98, "gamma": 63.95}, "sites": [["Na", "1a", 0, 0, 0], ["Na", "1a", 0.4654, 0.5222, 0.5268], ["Cu", "1a", 0.6787, 0.6825, 0.9426], ["Hg", "1a", 0.1876, 0.2014, 0.4152], ["Cl", "1a", 0.3215, 0.6038, 0.1646], ["Cl", "1a", 0.4063, 0.096, 0.6633], ["Cl", "1a", 0.5908, 0.8951, 0.1778], ["Cl", "1a", 0.767, 0.4398, 0.7423], ["Cl", "1a", 0.916, 0.2932, 0.226], ["Cl", "1a", 1.0149, 0.7896, 0.7192]], "relaxed_in": "r²SCAN+U+rVV10 (U = 3 eV on Cu)", "before_relaxation": {"source": "a calculated one from the Alexandria database", "space_group": "P1", "cell": {"a": 6.676, "b": 6.882, "c": 7.152, "alpha": 68.56, "beta": 63.78, "gamma": 65.64}, "sites": [["Na", "1a", 0, 0, 0], ["Na", "1a", 0.4527, 0.546, 0.5281], ["Cu", "1a", 0.6714, 0.6872, 0.9495], ["Hg", "1a", 0.1709, 0.2212, 0.4131], ["Cl", "1a", 0.3164, 0.6198, 0.1628], ["Cl", "1a", 0.3829, 0.1275, 0.6467], ["Cl", "1a", 0.59, 0.8952, 0.1813], ["Cl", "1a", 0.7496, 0.4494, 0.7527], ["Cl", "1a", 0.9161, 0.2989, 0.2273], ["Cl", "1a", 0.9968, 0.798, 0.7243]]}}, "values": {"formation_energy_eV_per_atom": -1.254, "energy_above_hull_meV_per_atom": 39, "band_gap_eV": 1.47, "gap_is_direct": false, "least_direct_gap_eV": 1.5, "density_g_per_cm3": 3.66, "volume_Å3_per_atom": 23.7, "magnetic_order": "antiferromagnetic", "kind_of_order_is_decided_in_this_method": true, "net_moment_μB_per_formula_unit": 0.0, "formation_energy_with_spin_orbit_eV_per_atom": -1.252, "band_gap_with_spin_orbit_eV": 1.45, "dimensions_of_bonding": 3, "is_polar": true, "nearest_neighbours_Å": {"Cu–Cl": 2.28, "Hg–Cl": 2.38, "Na–Cl": 2.68}, "neighbours": {"Na1": "6 Cl at 2.68 to 2.90 Å [NaCl₆ octahedron, angles 73 to 104°]", "Na2": "6 Cl at 2.72 to 2.93 Å [NaCl₆ octahedron, angles 69 to 110°]", "Cu": "6 Cl (4 at 2.28 to 2.32 and 2 at 2.84 to 3.00 Å) [CuCl₆ octahedron, uneven bonds, angles 87 to 95°]", "Hg": "6 Cl (2 at 2.38 to 2.41 and 4 at 2.83 to 3.05 Å, the nearest two 170° apart)", "Cl1, Cl3, Cl4 and Cl6": "1 Cu at 2.28 to 2.32 Å, 2 Na at 2.68 to 2.90 Å and 1 Hg at 2.83 to 3.05 Å", "Cl2 and Cl5": "1 Hg at 2.38 to 2.41 Å, 2 Na at 2.72 to 2.93 Å and 1 Cu at 2.84 to 3.00 Å"}, "shortest_distances_of_other_pairs_Å": {"Na–Cu": 3.52, "Na–Hg": 3.54}, "lowest_mixture_of_other_formulas": [{"formula": "NaCl", "space_group": "Fm-3m", "share_of_atoms": 0.4, "formation_energy_eV_per_atom": -2.091, "structure_is_from": "the Materials Project"}, {"formula": "CuCl2", "space_group": "C2/m", "share_of_atoms": 0.3, "formation_energy_eV_per_atom": -0.754, "structure_is_from": "the Materials Project"}, {"formula": "HgCl2", "space_group": "Pnma", "share_of_atoms": 0.3, "formation_energy_eV_per_atom": -0.77, "structure_is_from": "the Materials Project"}], "energy_above_that_mixture_meV_per_atom": 39}, "notes_on_the_results": {"notes": ["Through its 6 Cl, Na1 shares a face with 1 Hg, edges with 3 Cu, and corners with 6 Na (Na–Cl–Na 114 to 130°) and 3 Hg. Through its 6 Cl, Na2 shares a face with 1 Cu, edges with 3 Hg, and corners with 6 Na (Na–Cl–Na 114 to 130°) and 3 Cu. Through its 6 Cl, Cu shares a face with 1 Na, edges with 3 Na, and corners with 3 Na and 6 Hg. Through its 6 Cl, Hg shares a face with 1 Na, edges with 3 Na, and corners with 3 Na and 6 Cu.", "Occupations of the d shells' natural orbitals, out of 1 for each spin, with U = 3 eV on Cu: Cu, majority 1.00 × 3, 0.99 × 2 and minority 1.00 × 3, 0.99, 0.47.", "The electrons with a U may settle in several states, and this is the lowest that a search found in this cell."]}, "run_times": {"relaxation_and_ground_state": ["The learned potential PET-MAD, first guess at the structure, which DFT may not use (10 atoms): 14 s on 4 vCPUs (AMD EPYC).", "r²SCAN+U+rVV10 single point, 18 runs (spin-polarised): from 9 s (10 atoms, 48 k-points, light settings) to 68 s (20 atoms, 90 k-points) on 16 vCPUs (Intel Xeon), summing to 5.5 min.", "r²SCAN+U+rVV10 single point (10 atoms, 48 k-points, light settings): 26 s on 4 vCPUs (Intel Xeon).", "r²SCAN+U+rVV10 search for the lowest filling of the orbitals, 2 runs (spin-polarised, light settings): 33 s (10 atoms, 12 k-points) and 58 s (20 atoms, 6 k-points) on 4 vCPUs (Intel Xeon).", "r²SCAN+U+rVV10 relaxation (10 atoms, 48 k-points, spin-polarised, 6 steps): 25 s on 16 vCPUs (Intel Xeon).", "r²SCAN+U+rVV10 single point with band energies, 4 runs (20 atoms, spin-polarised): from 22 s (18 k-points, bands at 14 k-points) to 2.1 min (90 k-points, bands at 114 k-points) on 16 vCPUs (Intel Xeon), summing to 4.8 min.", "r²SCAN+U+rVV10+SOC single point with band energies (20 atoms, 18 k-points, bands at 14 k-points): 72 s on 16 vCPUs (Intel Xeon).", "Together these used 3.3 vCPU-hours."]}}